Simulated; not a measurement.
{"formula": "KMn(SeO4)2", "space_group": "P-1", "property": "orbital make-up of the electronic states", "method": {"name": "r²SCAN, with Löwdin's projections of the states", "program": "our DFT code", "known_error": "In our tests on 61 crystals, our DFT code and VASP agreed within 0.05 eV on a centre and 1 point on a share nine times in ten, but another choice of orbitals often changes a share by 10 to 60% of itself, and typically moves a centre by 0.1 eV, or by 0.3 for an early metal's d and 0.7 for a metal's p."}, "notes": ["Our DFT code projects the states on free atoms' orbitals, made orthogonal by Löwdin's method, and our own script averages over energy, so counts and shares are approximate.", "A shell's centre is the mean energy of the middle 80% of its filled states, over all its element's atoms, and its marks are the means around their 10% and 90% points. Its count includes its share of the bonds, so a formally empty shell has one too.", "What a shell has below the lowest energy that is counted, as in the 2s bands of N, O and F, is left out, so its count can be short.", "Energies are from the valence-band top, and states are counted down to −12 eV, or −17 for K 3p. A shell may have gaps between its marks, so its centre is a mean and needn't be a level. Weight in a distant band can pull a mark far out, and the centre too.", "The shares of the highest filled and the lowest empty state are means over any states that are degenerate with them. Those within 0.3 eV can differ, since a flatter band nearby can outweigh that state.", "The rest of the states lies in shells that aren't named, such as most elements' outer s, or in no orbital, as between the atoms. Most metals' empty p shells aren't projected on, so their neighbours' counts and shares take in part of that weight.", "These states are calculated without spin–orbit coupling, which would split Se 4p.", "The remaining notes are on the crystal's structure and ground state.", "r²SCAN can choose the wrong magnetic order, or give one to a crystal that really has none."], "caution": "The crystal's structure or ground state is in some doubt; see the notes after the results.", "structure": {"cell": {"a": 4.838, "b": 5.012, "c": 7.95, "alpha": 83.02, "beta": 85.35, "gamma": 68.09}, "sites": [["K", "1a", 0, 0, 0], ["Mn", "1b", 0, 0, 0.5], ["Se", "2i", 0.3846, 0.3709, 0.2958], ["O", "2i", 0.2372, 0.2331, 0.4646], ["O", "2i", 0.2435, 0.7758, 0.6859], ["O", "2i", 0.2788, 0.7183, 0.311], ["O", "2i", 0.3149, 0.3054, 0.1135]], "relaxed_in": "r²SCAN", "starting_structure": "a calculated one from the Materials Project"}, "values": {"filled_shells": {"K 3p": {"electrons_per_atom": 6.0, "centre_eV": -11.68, "lower_mark_eV": -11.8, "upper_mark_eV": -11.5}, "Mn 3d": {"electrons_per_atom": 4.9, "centre_eV": -3.07, "lower_mark_eV": -6.2, "upper_mark_eV": -0.7}, "Se 4p": {"electrons_per_atom": 1.4, "centre_eV": -6.56, "lower_mark_eV": -7.7, "upper_mark_eV": -3.8}, "O 2p": {"electrons_per_atom": 4.9, "centre_eV": -3.51, "lower_mark_eV": -7.4, "upper_mark_eV": -1.6}}, "shares_within_0.3_eV_of_the_valence_band_top_percent": {"Mn 3d": 51, "O 2p": 42, "Se 4p": 1, "the rest": 6}, "shares_within_0.3_eV_of_the_conduction_band_bottom_percent": {"Mn 3d": 55, "O 2p": 34, "Se 4p": 2, "the rest": 10}, "shares_of_the_highest_filled_state_percent": {"Mn 3d": 51, "O 2p": 43, "Se 4p": 1, "the rest": 5}, "shares_of_the_lowest_empty_state_percent": {"Mn 3d": 55, "O 2p": 33, "Se 4p": 2, "the rest": 10}}, "ground_state": {"method": "r²SCAN", "program": "our DFT code", "energy_above_hull_meV_per_atom": 33, "magnetic_order": "antiferromagnetic"}, "notes_on_the_results": {"notes": ["The highest energy at which K 3p holds most of the states is −11.60 eV, and the next band begins 0.15 eV above that.", "The remaining notes are on the crystal's structure and ground state.", "Without a U, the gap in r²SCAN of a compound with moments on an open d shell can be several times too narrow."]}, "run_times": {"this_property": ["Our DFT code, r²SCAN single point with density of states (24 atoms, 60 k-points, 490-point k-mesh for the density of states, spin-polarised): 2.1 min on 16 vCPUs (AMD EPYC)."]}}